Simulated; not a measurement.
{"material": "amorphous La₆₀Hf₄₀ oxide", "family": "amorphous high-κ oxides", "design": {"base": "Hf", "second": "La", "second_percent": 60, "third": null, "third_percent": 0, "fourth": null, "fourth_percent": 0, "nitrogen": 0}, "nominal_atomic_percent": {"Hf": 14.81, "La": 22.22, "O": 62.96}, "method": "One cell of this glass, which learned potentials quenched from the melt and DFT then relaxed. One cell's values scatter about the glass's. Springs kept the hot anions from pairing. So fast a quench leaves more disorder than a real glass has, and the composition may really crystallise or unmix. VASP then calculated the cells in r²SCAN+rVV10 at one k-point, without spin. A cell counts as relaxed if no force is over 0.15 eV/Å. A learned potential proposes how the ions follow a strain or a field, and directions in which it slides are pinned. That can leave one cell's modulus a fifth too high. The moduli are Voigt's averages, an upper bound. Neighbours are counted within 1.32 times the cation's usual distance to its three nearest anions, and their means are over the cations. The mean bond length averages each kind of bond's median. The formation energy is from the elements' crystals and molecules, whose runs had their own cutoff and k-meshes, with no correction. The electrons' responses are plain r²SCAN's. The spectrum is of independent electrons on a finer mesh, with the empty bands raised by HSE06's shift. Tauc's line is fitted where α is 30,000 to 200,000 per cm, and no gap is given where it ends well below the cells' lowest transitions. The index is at 633 nm, from ε∞ in a finite field, with that spectrum's dispersion.", "check_against_measurements": {"summary": "Against measurements on dense films and bulk glasses of oxides and oxynitrides, this method's mean error, and its root-mean-square error in a change, were: density 1% low and 5% (45 cases); Young's modulus 18% low and 21% (29 cases); index 1% high and 3% (34 cases); dielectric constant κ 3% low and 37% (76 cases); Tauc gap 13% low and 23% (31 cases, and 1 with no value). Over amorphous materials of all sorts, they were 1% high and 2% for 50 bond lengths, and 1% high and 13% for 53 coordination numbers. No formation energy or thermal conductivity was compared.", "properties": {"density": {"bar": "met", "least_change_taken_as_resolved": "12%"}, "Young's modulus": {"bar": "missed, with an error in a change of 21% (23% among films), against a bar of 11% and 64% for predicting no change", "least_change_taken_as_resolved": "26%"}, "refractive index": {"bar": "missed, with an error in a change of 4.1% among films, against a bar of 3.5% and 19% for predicting no change", "least_change_taken_as_resolved": "7%"}, "dielectric constant κ": {"bar": "missed, with an error in a change of 37% (45% among films), against a bar of 15% and 90% for predicting no change", "least_change_taken_as_resolved": "57%"}, "Tauc gap": {"bar": "missed, with an error in a change of 23%, against a bar of 9% and 39% for predicting no change", "least_change_taken_as_resolved": "26%"}, "mean bond length": {"bar": "missed, with an error in a change of 2.7% among films, against a bar of 2% and 22% for predicting no change", "least_change_taken_as_resolved": "4%"}, "mean coordination number": {"bar": "missed, with an error in a change of 13% (15% among films), against a bar of 10% and 69% for predicting no change", "least_change_taken_as_resolved": "17%"}}}, "known_limit": "In the comparison with measurements, five of nine films with much La or Zr had a calculated κ of 1.6 to 1.8 times the measured one, though two of LaLuO₃ had a third too little. So a rise in κ that comes from adding either may not be real.", "atoms_in_the_cell": {"Hf": 15, "La": 22, "O": 63}, "density_g_per_cm3": 7.408, "youngs_modulus_gpa": 90.491, "mean_coordination": 6.405, "mean_bond_length_angstrom": 2.342, "formation_energy_ev_per_atom": -3.755, "bulk_modulus_gpa": 93.582, "shear_modulus_gpa": 33.795, "failures": [], "structure_from_the_learned_potential": {"cubic_cell_side_angstrom": 11.494, "positions_angstrom": {"Hf": [[4.478, 9.81, 7.048], [9.677, 3.901, 11.146], [9.862, 8.034, 6.82], [7.432, 11.492, 6.363], [7.603, 10.265, 9.23], [4.914, 9.602, 10.907], [6.539, 7.545, 6.437], [0.403, 7.434, 3.707], [6.16, 4.439, 0.024], [7.42, 1.973, 3.818], [5.662, 4.8, 3.778], [10.669, 1.503, 5.521], [0.271, 6.793, 0.468], [1.836, 0.441, 10.85], [1.947, 4.175, 3.737]], "La": [[1.961, 8.555, 9.286], [10.667, 9.898, 0.173], [2.375, 9.806, 2.126], [5.279, 1.605, 9.455], [8.142, 6.952, 9.929], [4.298, 1.594, 1.732], [0.143, 5.525, 8.16], [8.271, 6.816, 1.994], [1.785, 3.83, 11.092], [8.026, 3.881, 7.95], [3.928, 6.678, 1.158], [4.382, 1.493, 5.398], [10.617, 1.233, 8.899], [3.268, 6.878, 5.667], [11.255, 1.659, 2.153], [4.692, 5.895, 8.995], [5.883, 10.02, 3.453], [1.264, 10.356, 5.914], [9.875, 4.579, 4.679], [7.967, 0.929, 0.426], [2.272, 2.871, 7.519], [9.575, 10.034, 3.705]], "O": [[5.991, 5.573, 1.97], [0.321, 1.824, 11.143], [5.325, 2.848, 3.578], [7.795, 8.89, 2.549], [1.231, 6.199, 10.306], [9.821, 6.083, 6.616], [3.771, 11.421, 3.237], [9.538, 0.059, 6.442], [2.156, 3.048, 2.028], [0.015, 0.128, 4.223], [4.503, 2.49, 7.519], [2.083, 8.533, 4.164], [10.121, 6.4, 3.26], [9.325, 2.646, 1.177], [7.095, 6.186, 7.901], [6.657, 9.72, 7.436], [7.296, 0.658, 8.285], [8.903, 8.75, 8.504], [1.171, 8.596, 0.039], [3.848, 7.857, 10.528], [0.602, 1.165, 6.917], [8.204, 8.342, 5.613], [1.485, 6.511, 2.058], [9.389, 2.063, 3.976], [9.699, 11.33, 1.693], [0.207, 3.127, 4.205], [6.232, 3.936, 9.525], [5.553, 11.05, 5.674], [1.036, 11.331, 1.136], [9.904, 3.061, 6.694], [0.057, 7.889, 7.979], [4.652, 8.944, 1.434], [5.085, 8.547, 5.256], [2.796, 3.247, 5.194], [11.307, 8.829, 2.36], [7.638, 4.151, 3.852], [6.517, 0.821, 2.36], [5.794, 5.927, 5.415], [8.151, 5.003, 0.262], [2.924, 1.95, 10.025], [9.562, 5.094, 9.376], [10.999, 8.634, 5.225], [6.924, 1.915, 5.758], [3.56, 11.123, 0.171], [2.632, 5.37, 7.674], [9.194, 11.081, 10.195], [0.804, 10.825, 9.62], [5.926, 2.434, 0.243], [1.06, 5.771, 4.782], [6.286, 11.235, 10.649], [2.642, 8.803, 6.935], [11.269, 4.752, 0.534], [4.843, 7.693, 7.619], [9.866, 7.495, 0.212], [4.167, 10.179, 9.055], [7.778, 11.352, 4.338], [3.686, 5.4, 3.536], [0.565, 3.408, 9.019], [8.944, 2.513, 9.858], [6.058, 6.342, 10.84], [6.754, 8.838, 10.357], [3.167, 11.366, 6.59], [4.059, 4.692, 11.393]]}}, "structure_relaxed_by_dft": {"cubic_cell_side_angstrom": 11.475, "positions_angstrom": {"Hf": [[4.457, 9.81, 7.037], [9.664, 3.889, 11.115], [9.835, 8.019, 6.801], [7.434, 11.47, 6.345], [7.583, 10.235, 9.21], [4.903, 9.587, 10.898], [6.527, 7.563, 6.447], [0.412, 7.414, 3.712], [6.141, 4.43, 0.02], [7.418, 1.98, 3.793], [5.66, 4.799, 3.773], [10.671, 1.503, 5.504], [0.271, 6.791, 0.482], [1.814, 0.446, 10.841], [1.947, 4.166, 3.727]], "La": [[1.953, 8.53, 9.269], [10.643, 9.881, 0.177], [2.36, 9.806, 2.158], [5.255, 1.587, 9.449], [8.115, 6.925, 9.913], [4.291, 1.586, 1.721], [0.145, 5.511, 8.127], [8.262, 6.779, 1.991], [1.772, 3.838, 11.081], [8.003, 3.855, 7.918], [3.932, 6.671, 1.15], [4.401, 1.5, 5.384], [10.581, 1.22, 8.865], [3.274, 6.861, 5.661], [11.217, 1.667, 2.154], [4.672, 5.862, 8.962], [5.878, 9.993, 3.441], [1.232, 10.333, 5.95], [9.866, 4.568, 4.671], [7.954, 0.928, 0.411], [2.272, 2.841, 7.508], [9.56, 10.0, 3.709]], "O": [[5.996, 5.564, 1.965], [0.282, 1.816, 11.102], [5.346, 2.838, 3.563], [7.78, 8.848, 2.561], [1.222, 6.196, 10.289], [9.785, 6.069, 6.59], [3.79, 11.405, 3.234], [9.544, 0.038, 6.437], [2.14, 3.031, 2.017], [0.03, 0.119, 4.217], [4.508, 2.503, 7.515], [2.083, 8.514, 4.167], [10.124, 6.377, 3.238], [9.276, 2.659, 1.185], [7.073, 6.173, 7.871], [6.633, 9.682, 7.427], [7.278, 0.652, 8.266], [8.874, 8.726, 8.483], [1.181, 8.588, 0.053], [3.841, 7.852, 10.511], [0.606, 1.156, 6.913], [8.185, 8.392, 5.605], [1.506, 6.493, 2.058], [9.39, 2.075, 3.98], [9.665, 11.313, 1.691], [0.222, 3.107, 4.218], [6.22, 3.928, 9.506], [5.556, 11.039, 5.678], [1.035, 11.341, 1.15], [9.907, 3.045, 6.704], [0.06, 7.894, 7.935], [4.646, 8.936, 1.445], [5.071, 8.55, 5.254], [2.802, 3.238, 5.182], [11.292, 8.793, 2.352], [7.645, 4.167, 3.845], [6.511, 0.809, 2.347], [5.786, 5.952, 5.386], [8.13, 4.997, 0.236], [2.923, 1.955, 10.035], [9.555, 5.079, 9.358], [10.978, 8.612, 5.206], [6.946, 1.922, 5.749], [3.547, 11.109, 0.163], [2.62, 5.37, 7.654], [9.176, 11.05, 10.172], [0.799, 10.811, 9.599], [5.927, 2.43, 0.247], [1.049, 5.746, 4.782], [6.271, 11.212, 10.627], [2.638, 8.794, 6.933], [11.238, 4.751, 0.549], [4.826, 7.683, 7.613], [9.856, 7.498, 0.188], [4.168, 10.183, 9.041], [7.773, 11.35, 4.321], [3.687, 5.385, 3.53], [0.568, 3.404, 8.994], [8.905, 2.505, 9.839], [6.021, 6.33, 10.822], [6.745, 8.82, 10.363], [3.159, 11.362, 6.574], [4.041, 4.662, 11.393]]}}, "run_times": ["melt and quench on the learned potential PET-MAD-S 1.6 (with VASP's single points, to correct its pressure), 6 runs (97 to 100 atoms): 5,620 to 12,018 s each on 4 vCPUs (AMD EPYC, Intel Xeon).", "r²SCAN+rVV10 relaxation in VASP, 6 runs (97 to 100 atoms): 578 to 1,209 s each on 16 vCPUs (AMD EPYC, Intel Xeon).", "r²SCAN response to a field in VASP, 4 runs (97 to 100 atoms): 2,105 to 3,706 s each on 16 vCPUs (AMD EPYC, Intel Xeon).", "r²SCAN+rVV10 force constants in VASP, 4 runs (97 to 100 atoms): 1,093 to 2,041 s each on 16 vCPUs (AMD EPYC, Intel Xeon).", "r²SCAN+rVV10 elastic constants in VASP, 6 runs (97 to 100 atoms): 2,264 to 6,349 s each on 16 vCPUs (AMD EPYC, Intel Xeon).", "HSE06 levels in VASP, 4 runs (97 to 100 atoms): 337 to 788 s each on 16 vCPUs (AMD EPYC, Intel Xeon).", "r²SCAN optical spectrum in VASP, 4 runs (97 to 100 atoms): 952 to 1,481 s each on 16 vCPUs (AMD EPYC)."]}